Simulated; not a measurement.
{"formula": "CuGa0.5B0.5Se2", "space_group": "I-42d", "property": "random alloy", "of": {"alloy": "CuGa1-xBxSe2", "x": 0.5}, "method": {"name": "r²SCAN on a special quasirandom cell of 96 atoms, at 0 K and without the entropy of mixing; the gap is HSE06's without spin–orbit coupling, self-consistent on one k-point, plus what a dense mesh adds in the end members, and with degenerate band edges averaged", "program": "The DFT code, and icet 4.0 for the arrangement", "known_error": "In our tests on 14 alloys of tetrahedral semiconductors, the gap (with spin–orbit coupling, where that was calculated) was on average 0.2 eV narrower than the measured one (mostly at low temperature); and outside the nitrides the bowing was on average 0.1 eV off, and usually too small."}, "notes": ["The gap with spin–orbit coupling is HSE06's, less the 0.03 eV that the coupling takes from the end members' gaps in r²SCAN, in proportion.", "The distances are means over each shared site's 4 nearest atoms."], "structure": {"cell": {"a": 5.44, "c": 10.414}, "sites": [["Cu", "4a", 0, 0, 0], [{"Ga": 0.5, "B": 0.5}, "4b", 0, 0, 0.5], ["Se", "8d", 0.2711, 0.25, 0.125]], "relaxed_in": "r²SCAN", "starting_structure": "one between the relaxed CuGaSe2 and CuBSe2, both begun in the structure of CuGaSe2, which is a measured one from the Crystallography Open Database"}, "values": {"band_gap_eV": 1.99, "band_gap_with_spin_orbit_eV": 1.96, "gap_type": "direct", "valence_top_at": "Γ", "conduction_bottom_at": "Γ", "bowing_at_this_x_eV": 1.07, "end_members_gaps_in_this_structure_eV": {"CuGaSe2": 1.35, "CuBSe2": 2.39}, "mixing_energy_meV_per_atom": 26.3, "interaction_parameter_eV_per_shared_site": 0.42, "formation_energy_eV_per_atom": -0.354, "density_g_per_cm3": 5.64, "volume_Å3_per_atom": 19.26, "volume_above_vegards_law_percent": 0.0, "mean_nearest_neighbour_distances_Å": {"Ga–Se": 2.41, "B–Se": 2.11}}, "ground_state": {"method": "r²SCAN", "program": "dft", "energy_above_hull_meV_per_atom": 52}, "notes_on_the_results": {"notes": ["Two conduction states at Γ cross in this series. One is zinc blende's s-like state, which is the lower of the two in CuGaSe2. The cations' order folds the other to Γ from zinc blende's zone boundary, and it's the lower in CuBSe2, whose least gap needn't be at Γ. This cell's edge is the s-like one, by an unfolding of its semilocal levels onto zinc blende, with the shift that HSE06 gives them in the end members. The bowing is taken between the end members' HSE06 gaps to that same state, which are 1.35 eV in CuGaSe2 and 3.17 in CuBSe2.", "Among measured and predicted phases the hull is of Cu2GaSe3 (Cc) and BSe (C2/m), and lies 26 meV per atom below the end members in this structure, from which the mixing energy is taken.", "The structure is the supercell's average, in CuGaSe2's symmetry, and the atoms lie up to 0.35 Å from its sites. A learned potential took the relaxation's first steps, and DFT finished it.", "The formation energy is relative to fcc Cu, α-rhombohedral B, α-Ga and trigonal Se."]}, "run_times": {"this_property": ["r²SCAN single point, 3 runs (8 atoms): from 16 s (75 k-points, spin-polarised) to 24 s (256 k-points) on 4 vCPUs (Intel Xeon), summing to 56 s.", "r²SCAN relaxation (8 atoms, 5×5×5 k-mesh, 5 steps): 35 s on 4 vCPUs (Intel Xeon).", "r²SCAN single point with band energies, 2 runs (8 atoms, 147 k-points): 11 s (bands at 3 k-points) and 34 s (bands at 90 k-points) on 4 vCPUs.", "The learned potential PET-MAD, first guess at the structure, which DFT may not use (8 atoms): 9 s on 4 vCPUs (AMD EPYC).", "r²SCAN single point, 5 runs (8 atoms): from 10 s (96 k-points) to 14 s (288 k-points) on 4 vCPUs, summing to 61 s.", "r²SCAN relaxation, 2 runs (8 atoms, 75 k-points): 10 s (5 steps) and 10 s (6 steps) on 4 vCPUs (Intel Xeon).", "r²SCAN relaxation (96 atoms, 2×2×2 k-mesh, 4 steps): 66 s on 16 vCPUs (AMD EPYC).", "r²SCAN single point with band energies, 4 runs (8 atoms): from 7 s (75 k-points, bands at 3 k-points) to 15 s (75 k-points, bands at 61 k-points) on 4 vCPUs (Intel Xeon), summing to 36 s.", "r²SCAN single point with band energies (96 atoms, 1 k-point, bands at 1 k-point): 20 s on 16 vCPUs (Intel Xeon).", "The learned potential PET-MAD, relaxations of the shaken end members, with the choice of their supercell (96 atoms): 48 s on 4 vCPUs (AMD EPYC).", "HSE06 single point with band energies, 4 runs (8 atoms, bands at 3 k-points): from 9 s (75 k-points) to 17 s (12 k-points) on 16 vCPUs, summing to 57 s.", "icet and the learned potential PET-MAD, search for a special quasirandom structure, and its relaxation to start DFT from (96 atoms): 76 s on 4 vCPUs (AMD EPYC).", "r²SCAN+SOC single point with band energies, 2 runs (8 atoms, 12 k-points, bands at 3 k-points): 15 to 20 s each on 4 vCPUs (Intel Xeon).", "HSE06 single point with unfolded bands (96 atoms, 1 k-point, bands at 1 k-point): 14 min on 32 vCPUs (Intel Xeon).", "HSE06 single point with unfolded bands, 2 runs (8 atoms, 12 k-points, bands at 2 k-points): 66 to 84 s each on 16 vCPUs (Intel Xeon).", "r²SCAN single point with unfolded bands, 3 runs (bands at 2 k-points): from 2 s (8 atoms, 12 k-points) to 3.1 min (96 atoms, 1 k-point) on 16 vCPUs (Intel Xeon), summing to 3.5 min.", "Together these used 10 vCPU-hours.", "Its runs, timed or not, include those on its pure end members."]}}